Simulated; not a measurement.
{"formula": "MnSnSb", "space_group": "Fmmm", "property": "optical response and colour of a metal", "method": {"name": "r²SCAN", "program": "dft", "known_error": "In our tests on 21 metals, its reflectance near 633 nm missed the measured one by 4 percentage points in the median, but by 19 to 28 in copper, TiN and AuAl₂, and in an earlier test by 38 in VN."}, "notes": ["The spectrum is that of independent particles, without local fields or spin–orbit coupling. The free electrons' damping isn't calculated, but taken as 0.1 eV. The transitions between bands are smeared by 0.1 eV, and their lifetimes, which would smooth peaks and dips, are left out.", "A reflectance is a flat surface's at normal incidence, and the colour is that of its mirror reflection in daylight. They and ε are means over polarisations. The film is free-standing and has that mean ε, and the sunlight is AM1.5G. The sphere is far smaller than the wavelength, and a value for a range is a mean over photon energy.", "These are the figures of the magnetic order that is given, and can change much with that order. The plasma energy and colour can be far off if the moments are false.", "The lowest plasmon is taken as the first energy at which ε₁ rises through zero with an ε₂ under 2, or under 5 if that zero is sharp. The strongest peak of energy loss can lie far higher. Over 8 eV ε₁ often grazes zero, so the plasmon can be many eV wide, and another zero could have counted. Its energy hasn't been tested against measurement.", "The remaining notes are on the crystal's structure and ground state.", "r²SCAN puts grey tin, the reference for Sn, about 0.1 eV per atom too far below white tin, the metal (against the real difference in Mehl et al., arXiv:2010.07168). So a metal's formation energy can be about 0.1 eV too high for each Sn atom, as our fit to measured intermetallics also finds, with a wide scatter. That changes its energy above the hull only where elemental Sn is a competing phase.", "r²SCAN can give a metal moments that are too large, or that the real one lacks, and can choose the wrong order.", "r²SCAN's large moments on Mn made several metals' volumes over 5% too large in our tests."], "caution": "The crystal's structure or ground state is in some doubt; see the notes after the results.", "structure": {"cell": {"a": 5.825, "b": 9.179, "c": 9.712}, "sites": [["Mn", "8f", 0.25, 0.25, 0.25], ["Sn", "8h", 0, 0.1649, 0], ["Sb", "8i", 0, 0, 0.3403]], "relaxed_in": "r²SCAN", "starting_structure": "a calculated one, made by putting other elements into a structure from the Materials Project or the Crystallography Open Database and relaxing it with the learned potential PET-OMat"}, "values": {"unscreened_plasma_energy_of_free_electrons_eV": 4.17, "least_unscreened_plasma_energy_over_polarisations_eV": 3.75, "polarisation_of_plasmon_and_onset": "along b", "lowest_plasmon_eV": 15.48, "interband_onset_eV": null, "reflectance_percent": {"450 nm": 62, "550 nm": 64, "633 nm": 68, "650 nm": 68}, "permittivity_at_633_nm": {"ε1": -12, "ε2": 32}, "interband_ε2": {"0.5 eV": 79, "0.75 eV": 69, "1 eV": 69, "1.25 eV": 55, "1.5 eV": 49, "2 eV": 30, "3 eV": 19, "5 eV": 7.4}, "plasmonic_quality_−ε1/ε2_at_633_nm": 0.37, "colour_CIELAB": {"L*": 84, "a*": 2, "b*": 2, "C*": 3}, "sunlight_absorbed_by_an_opaque_piece_percent": 32, "daylight_through_a_10_nm_film_percent": 15, "width_of_hyperbolic_range_eV": 0.0, "absorption_of_a_small_sphere_in_water_um2_per_um3": {"400 to 700 nm": 11, "700 to 1350 nm": 2.8}, "mean_interband_ε2_from_800_to_2500_nm": 63}, "ground_state": {"method": "r²SCAN", "program": "dft", "energy_above_hull_meV_per_atom": 175, "magnetic_order": "antiferromagnetic"}, "notes_on_the_results": {"notes": ["The free electrons' plasma energy is 4.17 eV (4.2 along a, 4.5 along b and 3.8 along c). The plasmon is given for light polarised along b, where the crystal conducts best. With the transitions between bands, the lowest plasmon lies at 15.48 eV, where that polarisation's ε₁ rises through zero and ε₂, with the free electrons' part, is 0.35.", "For light polarised along b, the ε₂ of the transitions between bands is already over 1 at 0.3 eV, the lowest energy that is looked at, so no onset is given. A clear window, in which it stays under 1 just above the plasmon, is looked for only where the plasmon lies under 5 eV.", "The absorption of a small sphere of it in water has no strong, clear peak between 0.5 and 5 eV, but rises to 59 μm² per μm³ by 5 eV. The sphere's plasmon needs ε₁ near −3.5 and a small ε₂.", "From 0.53 eV to 1.37 eV, ε₁ is negative for one polarisation and positive for another. But to count as hyperbolic it has to be larger in size than ε₂ in both, and no such range is 0.05 eV wide. Within that stretch it comes nearest at 0.98 eV, where ε is 1.0 + 69i along a, −12 + 74i along b and 11 + 75i along c.", "The remaining notes are on the crystal's structure and ground state.", "Against the structure on which the magnetic orders were first compared, the lowest one's relaxation strains the crystal by up to 3.6%."]}, "run_times": {"this_property": ["r²SCAN single point with independent-particle optics (6 atoms, 9×9×9 k-mesh, 93 bands, k·p interpolation between the k-points, spin-polarised): 63 s on 16 vCPUs (AMD EPYC)."]}}